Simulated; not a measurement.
{"formula": "Ti2NiPt2CuAl2", "space_group": "P-4m2", "property": "magnetic ground state among collinear orders", "method": {"name": "r²SCAN", "program": "dft", "known_error": "On metals of V to Ni other than oxides and halides in our tests, it told rightly whether a magnet has a net moment or is an antiferromagnet in 82 of 96, made strong magnets' net moments 14% too large on average, and gave moments to 13 of 22 that have no magnetic order. Its competing phases and elements may have used any of our builds. Put on one zero, their energies agreed within 0.13 meV per atom in nine of ten, but about one magnetic run in fifty ended in another state."}, "notes": ["The moments are spins alone, and a site's is that within a sphere whose radius is about 0.4 of its atom's shortest bond.", "The values with spin–orbit coupling rest on a further run, with no atom moved and the spins started along c. All the others leave it out.", "Plain r²SCAN's moments in the antiferromagnetic metals that we tested were about right where the measured ones are large, but 1 to 2 μB too high where those are about 2 μB or less. Plain r²SCAN also gives moments, small or large, to many metals that have no magnetic order."], "caution": "Some of these results are doubtful; see the notes after them.", "structure": {"cell": {"a": 4.334, "c": 6.008}, "sites": [["Ti", "2g", 0, 0.5, 0.245], ["Ni", "1a", 0, 0, 0], ["Pt", "1b", 0.5, 0.5, 0], ["Pt", "1d", 0, 0, 0.5], ["Cu", "1c", 0.5, 0.5, 0.5], ["Al", "2g", 0, 0.5, 0.7506]], "relaxed_in": "r²SCAN", "starting_structure": "a calculated one from the Open Quantum Materials Database"}, "values": {"magnetic_order": "antiferromagnetic", "kind_of_order_is_decided_in_this_method": false, "net_moment_μB_per_formula_unit": 0.0, "site_moments_μB": {"Ti": [0.05, -0.05], "Ni": [0.33, -0.33]}, "with_spin_orbit": {"sizes_of_spin_moments_μB": {"Ni": 0.37}}, "without_it_on_the_same_k_points": {"sizes_of_spin_moments_μB": {"Ni": 0.37}}}, "ground_state": {"method": "r²SCAN", "program": "dft", "energy_above_hull_meV_per_atom": 9}, "notes_on_the_results": {"notes": ["The magnetic order is undecided, since the lowest states are too close to rank with confidence. The values are for one of them. Spins are parallel out to 4.33 Å, and opposed in all of the Ni–Ni pairs at 6.01 Å and in none at 6.13 Å. The spins form alternating (001) layers, 6.0 Å apart. Only some starts reach its moments, and DFT often gives such a metal moments that the real one lacks, so this one's may not be real.", "This is the lowest state found from eight collinear starts. With the two compared states relaxed and with the full k-points, this state lies 2.2 meV per Ni below the state without moments."]}}